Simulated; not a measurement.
{"formula": "Y4SnS2", "space_group": "Cmcm", "property": "Bader charges", "method": {"name": "r²SCAN+rVV10, with Bader's analysis of the density", "program": "our DFT code", "known_error": "In our tests on over 100 crystals, our DFT code's and VASP's mean charges of an element differed by 0.01 e in the median, and by about 0.3 e at most, in perchlorates, where our DFT code's match a calculation with all the electrons."}, "notes": ["Sites are numbered by element in the order of the structure's list, and are given only where an element's atoms differ by 0.05 e or more.", "A Bader charge is not an oxidation state: in a salt it's usually smaller, and in an alloy it also counts how the atoms share the space.", "Our own script averages the atoms' charges, and gives any maximum of the density on a bond between two like atoms of a non-metal or metalloid to those atoms.", "Electrons between the atoms, as in an electride, count as an atom's unless the density has a maximum there.", "The values leave out spin–orbit coupling."], "structure": {"cell": {"a": 4.082, "b": 12.821, "c": 13.264}, "sites": [["Y", "4a", 0, 0, 0], ["Y", "4c", 0, 0.4355, 0.25], ["Y", "8f", 0, 0.2663, 0.6177], ["Sn", "4c", 0, 0.1101, 0.25], ["S", "8f", 0, 0.3668, 0.0586]], "relaxed_in": "r²SCAN+rVV10", "starting_structure": "a calculated one from the Alexandria database"}, "values": {"mean_charges_e": {"Y": 1.45, "Sn": -2.24, "S": -1.79}, "charges_of_unlike_sites_e": {"Y1": 1.64, "Y2": 1.43, "Y3": 1.37}, "mean_basin_volumes_Å3": {"Y": 18.7, "Sn": 43.7, "S": 27.6}}, "ground_state": {"method": "r²SCAN+rVV10", "program": "our DFT code", "energy_above_hull_meV_per_atom": 27, "magnetic_order": "none"}, "run_times": {"this_property": ["Our DFT code, r²SCAN+rVV10 single point with Bader charges (14 atoms, 288 k-points): 19 s on 16 vCPUs (AMD EPYC)."]}}